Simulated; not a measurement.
{"series": "Dopants on 6.25% of the As sites of InAs (1.1×10²¹ cm⁻³)", "what_changes": "the dopant", "about": "These values are gathered from the members' own records, and the series may have further members that aren't given here. A pair of members is compared in the methods that have both. The methods disagree on it if two put it in opposite orders, each by more than any stated margin, and it's otherwise too close to tell if one is within that margin. Signs are counted likewise. A percentage is null where the mean size is within the margin. Agreement between methods doesn't show that they're right.", "quantities": [{"quantity": "free electrons for each dopant, with holes negative", "methods_and_checks": ["Plane-wave PAW calculations in VASP 6.6.1 (our patched build) of ordered supercells with the undoped lattice, on r²SCAN's structures (with rVV10 in a layered host), with no spin–orbit coupling. Our own script unfolds their bands onto the host's."], "agreement": {"margin": 0.15, "all methods": {"on_each_pair's_order": {"agree": 47, "disagree": 0, "too_close_to_tell": 19}}, "r²SCAN against HSE06": {"on_each_pair's_order": {"agree": 47, "disagree": 0, "too_close_to_tell": 19}, "mean_difference": 0.0, "mean_absolute_difference_as_percent_of_the_mean_size": 0.0}, "TASK against HSE06": {"on_each_pair's_order": {"agree": 47, "disagree": 0, "too_close_to_tell": 19}, "mean_difference": 0.0, "mean_absolute_difference_as_percent_of_the_mean_size": 0.0}, "LAK against HSE06": {"on_each_pair's_order": {"agree": 47, "disagree": 0, "too_close_to_tell": 19}, "mean_difference": 0.0, "mean_absolute_difference_as_percent_of_the_mean_size": 0.0}}}, {"quantity": "the gap between the cell's own filled and empty bands, at the undoped lattice, in eV"}, {"quantity": "the change in the gap between the host's band edges, at the undoped lattice, in eV", "methods_and_checks": ["Plane-wave PAW calculations in VASP 6.6.1 (our patched build) of ordered supercells with the undoped lattice, on r²SCAN's structures (with rVV10 in a layered host), with no spin–orbit coupling. Our own script unfolds their bands onto the host's. None of these functionals has the carriers' dynamical screening, which narrows a real doped crystal's gap, and only the hybrid has part of their exchange. The gap's narrowing by carriers missed our check: for Si in β-Ga₂O₃ and Zn in GaAs, HSE06 gave only about 12% of that inferred from measurements, and the meta-GGAs about 5%. For 11 isovalent dopants in tetrahedral hosts and In₂O₃, HSE06's change of gap, with the lattice free, always had the measured sign, and a median error of 0.02 eV, or 18% (15 to 34% in the meta-GGAs). It missed our check on the differences between one host's dopants. The array's shape matters. For 147 dopants in two shapes of cell, scaled to one concentration, r²SCAN's change of gap differed by a median of 0.012 eV (28% of it), and for one in ten by over 0.04 eV, or more than its own size. The edges are the host's own, at Γ and at Γ, and each is the mean of any states that the dopant splits, at one k-point of the cell. Its own states, a split-off one or another valley may lie further into the gap."], "agreement": {"margin": 0.01, "all methods": {"on_each_pair's_order": {"agree": 49, "disagree": 2, "too_close_to_tell": 4}}, "r²SCAN against HSE06": {"on_each_pair's_order": {"agree": 50, "disagree": 1, "too_close_to_tell": 4}, "mean_difference": 0.0202, "mean_absolute_difference_as_percent_of_the_mean_size": 20.3}, "TASK against HSE06": {"on_each_pair's_order": {"agree": 49, "disagree": 1, "too_close_to_tell": 5}, "mean_difference": 0.000727, "mean_absolute_difference_as_percent_of_the_mean_size": 21.2}, "LAK against HSE06": {"on_each_pair's_order": {"agree": 49, "disagree": 0, "too_close_to_tell": 6}, "mean_difference": -0.00464, "mean_absolute_difference_as_percent_of_the_mean_size": 19.0}}}, {"quantity": "the change in the gap once the lattice is free, in eV", "methods_and_checks": ["Plane-wave PAW calculations in VASP 6.6.1 (our patched build) of ordered supercells with the undoped lattice, on r²SCAN's structures (with rVV10 in a layered host), with no spin–orbit coupling. Our own script unfolds their bands onto the host's. None of these functionals has the carriers' dynamical screening, which narrows a real doped crystal's gap, and only the hybrid has part of their exchange. The gap's narrowing by carriers missed our check: for Si in β-Ga₂O₃ and Zn in GaAs, HSE06 gave only about 12% of that inferred from measurements, and the meta-GGAs about 5%. For 11 isovalent dopants in tetrahedral hosts and In₂O₃, HSE06's change of gap, with the lattice free, always had the measured sign, and a median error of 0.02 eV, or 18% (15 to 34% in the meta-GGAs). It missed our check on the differences between one host's dopants. The array's shape matters. For 147 dopants in two shapes of cell, scaled to one concentration, r²SCAN's change of gap differed by a median of 0.012 eV (28% of it), and for one in ten by over 0.04 eV, or more than its own size. The edges are the host's own, at Γ and at Γ, and each is the mean of any states that the dopant splits, at one k-point of the cell. Its own states, a split-off one or another valley may lie further into the gap. To that is added the undoped host's change of gap, in r²SCAN, under the strain that would free the doped cell."], "agreement": {"margin": 0.01, "all methods": {"on_each_pair's_order": {"agree": 49, "disagree": 0, "too_close_to_tell": 6}}, "r²SCAN against HSE06": {"on_each_pair's_order": {"agree": 50, "disagree": 0, "too_close_to_tell": 5}, "mean_difference": 0.0204, "mean_absolute_difference_as_percent_of_the_mean_size": 19.7}, "TASK against HSE06": {"on_each_pair's_order": {"agree": 51, "disagree": 0, "too_close_to_tell": 4}, "mean_difference": 0.000545, "mean_absolute_difference_as_percent_of_the_mean_size": 20.4}, "LAK against HSE06": {"on_each_pair's_order": {"agree": 52, "disagree": 0, "too_close_to_tell": 3}, "mean_difference": -0.00482, "mean_absolute_difference_as_percent_of_the_mean_size": 18.2}}}, {"quantity": "the Fermi level's depth into the valence band, in eV", "methods_and_checks": ["Plane-wave PAW calculations in VASP 6.6.1 (our patched build) of ordered supercells with the undoped lattice, on r²SCAN's structures (with rVV10 in a layered host), with no spin–orbit coupling. Our own script unfolds their bands onto the host's. The rise of the absorption edge, or of the Fermi level over the valence edge, missed our check: for 10 donors in oxides and GaN, HSE06's was always above the measured one, by a median of 0.24 eV, or 82%, and the meta-GGAs' by 0.23 to 0.29 eV. It had the right order in 39 of the 41 pairs of one lab's samples that differ by over 0.05 eV. Between two shapes of cell, for 120 donors and acceptors in r²SCAN, the dopant's effect on the Fermi level differed by a median of 0.006 eV (2% of its depth), and for one in ten by over 0.04 eV (9%). Its effect on the mass differed by under 4% of the mass for nine in ten."], "agreement": {"margin": 0.03, "all methods": {"on_each_pair's_order": {"agree": 1, "disagree": 0, "too_close_to_tell": 5}}, "r²SCAN against HSE06": {"on_each_pair's_order": {"agree": 2, "disagree": 0, "too_close_to_tell": 4}, "mean_difference": -0.0143, "mean_absolute_difference_as_percent_of_the_mean_size": 5.4}, "TASK against HSE06": {"on_each_pair's_order": {"agree": 2, "disagree": 0, "too_close_to_tell": 4}, "mean_difference": -0.0085, "mean_absolute_difference_as_percent_of_the_mean_size": 3.2}, "LAK against HSE06": {"on_each_pair's_order": {"agree": 1, "disagree": 0, "too_close_to_tell": 5}, "mean_difference": -0.0228, "mean_absolute_difference_as_percent_of_the_mean_size": 8.6}}}, {"quantity": "the holes' optical mass, in free electron masses", "methods_and_checks": ["Plane-wave PAW calculations in VASP 6.6.1 (our patched build) of ordered supercells with the undoped lattice, on r²SCAN's structures (with rVV10 in a layered host), with no spin–orbit coupling. Our own script unfolds their bands onto the host's. The masses missed our check against measured plasma energies: for 10 pairs of host and dopant, HSE06's median error was 32%, and the meta-GGAs' 19 to 34%. In HSE06, Mo in In₂O₃ got no mass, and counts as a miss. P in Ge was within 1%, Sn in In₂O₃ about 10% too light, C in GaAs 45% too heavy, and Nb in SrTiO₃ 65% too light. Two labs' masses for Al in ZnO themselves differ by a factor of 1.8. Between two shapes of cell, for 120 donors and acceptors in r²SCAN, the dopant's effect on the Fermi level differed by a median of 0.006 eV (2% of its depth), and for one in ten by over 0.04 eV (9%). Its effect on the mass differed by under 4% of the mass for nine in ten."], "agreement": {"margin": 0.04, "all methods": {"on_each_pair's_order": {"agree": 0, "disagree": 0, "too_close_to_tell": 6}}, "r²SCAN against HSE06": {"on_each_pair's_order": {"agree": 0, "disagree": 0, "too_close_to_tell": 6}, "mean_difference": 0.0252, "mean_absolute_difference_as_percent_of_the_mean_size": 5.5}, "TASK against HSE06": {"on_each_pair's_order": {"agree": 0, "disagree": 0, "too_close_to_tell": 6}, "mean_difference": 0.0113, "mean_absolute_difference_as_percent_of_the_mean_size": 2.4}, "LAK against HSE06": {"on_each_pair's_order": {"agree": 0, "disagree": 0, "too_close_to_tell": 6}, "mean_difference": 0.0422, "mean_absolute_difference_as_percent_of_the_mean_size": 9.2}}}, {"quantity": "the holes' optical mass over that of the undoped host's rigid bands with as many, less one, in %", "methods_and_checks": ["Plane-wave PAW calculations in VASP 6.6.1 (our patched build) of ordered supercells with the undoped lattice, on r²SCAN's structures (with rVV10 in a layered host), with no spin–orbit coupling. Our own script unfolds their bands onto the host's. Between two shapes of cell, for 120 donors and acceptors in r²SCAN, the dopant's effect on the Fermi level differed by a median of 0.006 eV (2% of its depth), and for one in ten by over 0.04 eV (9%). Its effect on the mass differed by under 4% of the mass for nine in ten."], "agreement": {"margin": 8.0, "all methods": {"on_each_pair's_order": {"agree": 1, "disagree": 0, "too_close_to_tell": 5}}, "r²SCAN against HSE06": {"on_each_pair's_order": {"agree": 1, "disagree": 0, "too_close_to_tell": 5}, "mean_difference": 1.0, "mean_absolute_difference_as_percent_of_the_mean_size": null}, "TASK against HSE06": {"on_each_pair's_order": {"agree": 1, "disagree": 0, "too_close_to_tell": 5}, "mean_difference": 1.0, "mean_absolute_difference_as_percent_of_the_mean_size": null}, "LAK against HSE06": {"on_each_pair's_order": {"agree": 1, "disagree": 0, "too_close_to_tell": 5}, "mean_difference": 1.0, "mean_absolute_difference_as_percent_of_the_mean_size": null}}}, {"quantity": "the rise of the vertical absorption edge with holes, at the undoped lattice, in eV", "methods_and_checks": ["Plane-wave PAW calculations in VASP 6.6.1 (our patched build) of ordered supercells with the undoped lattice, on r²SCAN's structures (with rVV10 in a layered host), with no spin–orbit coupling. Our own script unfolds their bands onto the host's. None of these functionals has the carriers' dynamical screening, which narrows a real doped crystal's gap, and only the hybrid has part of their exchange. The rise of the absorption edge, or of the Fermi level over the valence edge, missed our check: for 10 donors in oxides and GaN, HSE06's was always above the measured one, by a median of 0.24 eV, or 82%, and the meta-GGAs' by 0.23 to 0.29 eV. It had the right order in 39 of the 41 pairs of one lab's samples that differ by over 0.05 eV."], "agreement": {"margin": 0.03, "all methods": {"on_each_pair's_order": {"agree": 5, "disagree": 0, "too_close_to_tell": 1}}, "r²SCAN against HSE06": {"on_each_pair's_order": {"agree": 5, "disagree": 0, "too_close_to_tell": 1}, "mean_difference": 0.00975, "mean_absolute_difference_as_percent_of_the_mean_size": 2.2}, "TASK against HSE06": {"on_each_pair's_order": {"agree": 5, "disagree": 0, "too_close_to_tell": 1}, "mean_difference": -0.0207, "mean_absolute_difference_as_percent_of_the_mean_size": 5.2}, "LAK against HSE06": {"on_each_pair's_order": {"agree": 5, "disagree": 0, "too_close_to_tell": 1}, "mean_difference": -0.053, "mean_absolute_difference_as_percent_of_the_mean_size": 12.1}}}, {"quantity": "the lattice's mean linear strain over the dopants' density, in Å³", "methods_and_checks": [{"for": ["C", "N", "O", "Si", "P", "Cl", "Ge", "Sn", "Sb", "Bi"], "about": "r²SCAN in VASP 6.6.1 (our patched build): the stress of an ordered supercell, relaxed at the undoped lattice, over the host's stiffness. Against measured lattices, for 17 dopants in Si, Ge, diamond, GaAs, GaSb and two oxides, the median error in the strain over the dopants' density was 0.25 Å³, or 9%, with every sign right, which passed our check. In those oxides, Nb's in SrTiO₃ was 1% too large, and Sn's in In₂O₃ 37% too small. It has no layered host."}, {"for": ["S", "Se", "Te"], "about": "r²SCAN in VASP 6.6.1 (our patched build): the stress of an ordered supercell, relaxed at the undoped lattice, over the host's stiffness. Against measured lattices, for 17 dopants in Si, Ge, diamond, GaAs, GaSb and two oxides, the median error in the strain over the dopants' density was 0.25 Å³, or 9%, with every sign right, which passed our check. In those oxides, Nb's in SrTiO₃ was 1% too large, and Sn's in In₂O₃ 37% too small. It has no layered host. "}]}, {"quantity": "the scattering potential for holes, in eV Å³", "methods_and_checks": ["Plane-wave PAW calculations in VASP 6.6.1 (our patched build) of ordered supercells with the undoped lattice, on r²SCAN's structures (with rVV10 in a layered host), with no spin–orbit coupling. Our own script unfolds their bands onto the host's. The array folds host states near the valence edge onto each other, and the dopant's self-consistent potential mixes them. The scattering potential is the root-mean-square matrix element between those that first become nearly level, about 0.26 eV from the edge and 0.73 Å⁻¹ apart, times the cell's volume. Where a second band is nearly level at the same wavevector, the mean includes the element with it too, which may be zero by symmetry. In the Born approximation the rate of scattering between them goes as its square. It isn't a mobility, and says nothing of scattering between other states. It's left out where the dopant mixes them strongly with further levels. It hasn't been checked against measurements."], "agreement": {"margin": 10.0, "all methods": {"on_each_pair's_order": {"agree": 6, "disagree": 0}}, "r²SCAN against HSE06": {"on_each_pair's_order": {"agree": 6, "disagree": 0}, "mean_difference": -7.0, "mean_absolute_difference_as_percent_of_the_mean_size": 6.1}, "TASK against HSE06": {"on_each_pair's_order": {"agree": 6, "disagree": 0}, "mean_difference": 2.25, "mean_absolute_difference_as_percent_of_the_mean_size": 6.8}, "LAK against HSE06": {"on_each_pair's_order": {"agree": 6, "disagree": 0}, "mean_difference": -2.5, "mean_absolute_difference_as_percent_of_the_mean_size": 2.2}}}, {"quantity": "the scattering potential for electrons, in eV Å³", "methods_and_checks": ["Plane-wave PAW calculations in VASP 6.6.1 (our patched build) of ordered supercells with the undoped lattice, on r²SCAN's structures (with rVV10 in a layered host), with no spin–orbit coupling. Our own script unfolds their bands onto the host's. The array folds host states near the conduction edge onto each other, and the dopant's self-consistent potential mixes them. The scattering potential is the root-mean-square matrix element between those that first become nearly level, about 1.19 eV from the edge and 1.03 Å⁻¹ apart, times the cell's volume. Where a second band is nearly level at the same wavevector, the mean includes the element with it too, which may be zero by symmetry. In the Born approximation the rate of scattering between them goes as its square. It isn't a mobility, and says nothing of scattering between other states. It's left out where the dopant mixes them strongly with further levels. It hasn't been checked against measurements."], "agreement": {"margin": 10.0, "all methods": {"on_each_pair's_order": {"agree": 17, "disagree": 0, "too_close_to_tell": 4}}, "r²SCAN against HSE06": {"on_each_pair's_order": {"agree": 18, "disagree": 0, "too_close_to_tell": 3}, "mean_difference": -0.857, "mean_absolute_difference_as_percent_of_the_mean_size": 2.6}, "TASK against HSE06": {"on_each_pair's_order": {"agree": 17, "disagree": 0, "too_close_to_tell": 4}, "mean_difference": 0.0, "mean_absolute_difference_as_percent_of_the_mean_size": 11.0}, "LAK against HSE06": {"on_each_pair's_order": {"agree": 12, "disagree": 0, "too_close_to_tell": 3}, "mean_difference": 0.0, "mean_absolute_difference_as_percent_of_the_mean_size": 6.5}}}, {"quantity": "the Fermi level's depth into the conduction band, in eV", "methods_and_checks": ["Plane-wave PAW calculations in VASP 6.6.1 (our patched build) of ordered supercells with the undoped lattice, on r²SCAN's structures (with rVV10 in a layered host), with no spin–orbit coupling. Our own script unfolds their bands onto the host's. The rise of the absorption edge, or of the Fermi level over the valence edge, missed our check: for 10 donors in oxides and GaN, HSE06's was always above the measured one, by a median of 0.24 eV, or 82%, and the meta-GGAs' by 0.23 to 0.29 eV. It had the right order in 39 of the 41 pairs of one lab's samples that differ by over 0.05 eV. Between two shapes of cell, for 120 donors and acceptors in r²SCAN, the dopant's effect on the Fermi level differed by a median of 0.006 eV (2% of its depth), and for one in ten by over 0.04 eV (9%). Its effect on the mass differed by under 4% of the mass for nine in ten."], "agreement": {"margin": 0.03, "all methods": {"on_each_pair's_order": {"agree": 0, "disagree": 0, "too_close_to_tell": 3}}, "r²SCAN against HSE06": {"on_each_pair's_order": {"agree": 0, "disagree": 0, "too_close_to_tell": 3}, "mean_difference": -0.0673, "mean_absolute_difference_as_percent_of_the_mean_size": 4.5}, "TASK against HSE06": {"on_each_pair's_order": {"agree": 0, "disagree": 0, "too_close_to_tell": 3}, "mean_difference": -0.123, "mean_absolute_difference_as_percent_of_the_mean_size": 8.2}, "LAK against HSE06": {"on_each_pair's_order": {"agree": 0, "disagree": 0, "too_close_to_tell": 3}, "mean_difference": -0.199, "mean_absolute_difference_as_percent_of_the_mean_size": 13.3}}}, {"quantity": "the electrons' optical mass, in free electron masses", "methods_and_checks": ["Plane-wave PAW calculations in VASP 6.6.1 (our patched build) of ordered supercells with the undoped lattice, on r²SCAN's structures (with rVV10 in a layered host), with no spin–orbit coupling. Our own script unfolds their bands onto the host's. The masses missed our check against measured plasma energies: for 10 pairs of host and dopant, HSE06's median error was 32%, and the meta-GGAs' 19 to 34%. In HSE06, Mo in In₂O₃ got no mass, and counts as a miss. P in Ge was within 1%, Sn in In₂O₃ about 10% too light, C in GaAs 45% too heavy, and Nb in SrTiO₃ 65% too light. Two labs' masses for Al in ZnO themselves differ by a factor of 1.8. Between two shapes of cell, for 120 donors and acceptors in r²SCAN, the dopant's effect on the Fermi level differed by a median of 0.006 eV (2% of its depth), and for one in ten by over 0.04 eV (9%). Its effect on the mass differed by under 4% of the mass for nine in ten."], "agreement": {"margin": 0.02, "all methods": {"on_each_pair's_order": {"agree": 0, "disagree": 0, "too_close_to_tell": 3}}, "r²SCAN against HSE06": {"on_each_pair's_order": {"agree": 0, "disagree": 0, "too_close_to_tell": 3}, "mean_difference": 0.008, "mean_absolute_difference_as_percent_of_the_mean_size": 3.2}, "TASK against HSE06": {"on_each_pair's_order": {"agree": 0, "disagree": 0, "too_close_to_tell": 3}, "mean_difference": 0.0243, "mean_absolute_difference_as_percent_of_the_mean_size": 9.9}, "LAK against HSE06": {"on_each_pair's_order": {"agree": 0, "disagree": 0, "too_close_to_tell": 3}, "mean_difference": 0.0223, "mean_absolute_difference_as_percent_of_the_mean_size": 9.0}}}, {"quantity": "the electrons' optical mass over that of the undoped host's rigid bands with as many, less one, in %", "methods_and_checks": ["Plane-wave PAW calculations in VASP 6.6.1 (our patched build) of ordered supercells with the undoped lattice, on r²SCAN's structures (with rVV10 in a layered host), with no spin–orbit coupling. Our own script unfolds their bands onto the host's. Between two shapes of cell, for 120 donors and acceptors in r²SCAN, the dopant's effect on the Fermi level differed by a median of 0.006 eV (2% of its depth), and for one in ten by over 0.04 eV (9%). Its effect on the mass differed by under 4% of the mass for nine in ten."], "agreement": {"margin": 8.0, "all methods": {"on_each_pair's_order": {"agree": 0, "disagree": 0, "too_close_to_tell": 3}}, "r²SCAN against HSE06": {"on_each_pair's_order": {"agree": 0, "disagree": 0, "too_close_to_tell": 3}, "mean_difference": 0.333, "mean_absolute_difference_as_percent_of_the_mean_size": null}, "TASK against HSE06": {"on_each_pair's_order": {"agree": 0, "disagree": 0, "too_close_to_tell": 3}, "mean_difference": 0.333, "mean_absolute_difference_as_percent_of_the_mean_size": null}, "LAK against HSE06": {"on_each_pair's_order": {"agree": 0, "disagree": 0, "too_close_to_tell": 3}, "mean_difference": 0.333, "mean_absolute_difference_as_percent_of_the_mean_size": null}}}, {"quantity": "the rise of the vertical absorption edge with electrons, at the undoped lattice, in eV", "methods_and_checks": ["Plane-wave PAW calculations in VASP 6.6.1 (our patched build) of ordered supercells with the undoped lattice, on r²SCAN's structures (with rVV10 in a layered host), with no spin–orbit coupling. Our own script unfolds their bands onto the host's. None of these functionals has the carriers' dynamical screening, which narrows a real doped crystal's gap, and only the hybrid has part of their exchange. The rise of the absorption edge, or of the Fermi level over the valence edge, missed our check: for 10 donors in oxides and GaN, HSE06's was always above the measured one, by a median of 0.24 eV, or 82%, and the meta-GGAs' by 0.23 to 0.29 eV. It had the right order in 39 of the 41 pairs of one lab's samples that differ by over 0.05 eV."], "agreement": {"margin": 0.03, "all methods": {"on_each_pair's_order": {"agree": 3, "disagree": 0}}, "r²SCAN against HSE06": {"on_each_pair's_order": {"agree": 3, "disagree": 0}, "mean_difference": -0.041, "mean_absolute_difference_as_percent_of_the_mean_size": 2.6}, "TASK against HSE06": {"on_each_pair's_order": {"agree": 3, "disagree": 0}, "mean_difference": -0.09, "mean_absolute_difference_as_percent_of_the_mean_size": 5.7}, "LAK against HSE06": {"on_each_pair's_order": {"agree": 3, "disagree": 0}, "mean_difference": -0.185, "mean_absolute_difference_as_percent_of_the_mean_size": 11.8}}}]}